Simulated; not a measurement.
{"formula": "Rb2CrCl4", "space_group": "Cmce", "property": "relaxed structure and formation energy", "method": {"name": "r²SCAN+U+rVV10 (U = 1 eV on Cr)", "program": "dft", "known_error": "On oxides and halides with a U in our tests, it missed measured formation enthalpies by 0.03 eV per atom and volumes by 2% on average. Its competing phases and elements may have used any of our builds. Put on one zero, their energies agreed within 0.13 meV per atom in nine of ten, but about one magnetic run in fifty ended in another state."}, "notes": ["A learned potential took the relaxation's first steps, and DFT finished it. No distortion of lower symmetry was looked for, except any that an order of spins or orbitals brings, so the crystal may be unstable against one.", "The hull is built from a list of measured and predicted phases of these elements, in the same method. Most of those were relaxed by a learned potential and then loosely by DFT, which in a few left the potential's cell as it was.", "The energies of the metals with a U, and of O₂, F₂ and Cl₂, each have a shift that is fitted to measured formation enthalpies.", "A label such as Cl1 counts that element's sites, in the structure's order.", "The formation energy is relative to bcc Rb, Cr's fitted energy and Cl₂'s fitted energy.", "The relaxed crystal is itself among the listed phases, one from the Materials Project.", "In our tests on five chlorides and bromides, the gap in r²SCAN with a U was up to 1.5 eV too narrow.", "r²SCAN+U+rVV10 can choose the wrong magnetic order, or give one to a crystal that really has none."], "caution": "Some of these results are doubtful; see the notes after them.", "values": {"formation_energy_eV_per_atom": -1.907, "energy_above_hull_meV_per_atom": 0, "band_gap_eV": 1.28, "gap_is_direct": false, "least_direct_gap_eV": 1.34, "density_g_per_cm3": 3.02, "volume_Å3_per_atom": 28.63, "magnetic_order": "ferromagnetic", "kind_of_order_is_decided_in_this_method": false, "net_moment_μB_per_formula_unit": 4.0, "dimensions_of_bonding": 3, "is_polar": false, "nearest_neighbours_Å": {"Cr–Cl": 2.39, "Rb–Cl": 3.23}, "neighbours": {"Rb": "9 Cl (1 at 3.23, 4 at 3.35 and 4 at 3.58 Å)", "Cr": "6 Cl (2 at 2.39, 2 at 2.44 and 2 at 2.66 Å) [CrCl₆ octahedron, uneven bonds]", "Cl1": "1 Cr at 2.44 Å and 5 Rb (1 at 3.23 and 4 at 3.58 Å)", "Cl2": "2 Cr at 2.39 and 2.66 Å (180° apart) and 4 Rb at 3.35 Å"}, "lowest_mixture_of_other_formulas": [{"formula": "Rb4Cr3Cl10", "space_group": "I4/mmm", "share_of_atoms": 0.809, "formation_energy_eV_per_atom": -1.813, "structure_is_from": "Alexandria"}, {"formula": "RbCl", "space_group": "Pm-3m", "share_of_atoms": 0.191, "formation_energy_eV_per_atom": -2.226, "structure_is_from": "the Materials Project"}], "energy_above_that_mixture_meV_per_atom": -16}, "measured": ["Measured on Rb2CrCl4 (phase not stated): density 2.91 g/cm³.", "Measured on Rb2CrCl4 (I4/mmm): volume 29.78 Å³/atom (diffraction)."], "structure": {"cell": {"a": 15.747, "b": 7.135, "c": 7.135}, "sites": [["Rb", "8d", 0.3603, 0, 0], ["Cr", "4a", 0, 0, 0], ["Cl", "8d", 0.1551, 0, 0], ["Cl", "8f", 0, 0.2365, 0.2365]], "relaxed_in": "r²SCAN+U+rVV10 (U = 1 eV on Cr)", "before_relaxation": {"source": "a calculated one from the Alexandria database", "space_group": "Cmce", "cell": {"a": 16.019, "b": 7.244, "c": 7.242}, "sites": [["Rb", "8d", 0.3602, 0, 0], ["Cr", "4a", 0, 0, 0], ["Cl", "8d", 0.1524, 0, 0], ["Cl", "8f", 0, 0.2372, 0.2373]]}}, "notes_on_the_results": {"notes": ["Through its 6 Cl, Cr shares corners with 4 Cr (Cr–Cl–Cr 180°). That count leaves out Rb.", "The RbCl in the mixture lies 5 meV per atom below its usual form, which is in space group Fm-3m (COD 9009736).", "Another structure of this formula, one from the Materials Project in space group I4/mmm, lies 12 meV per atom above the crystal.", "The magnetic order is undecided, since the lowest states are too close to rank with confidence.", "Occupations of the d shells' natural orbitals, out of 1 for each spin, with U = 1 eV on Cr: Cr, majority 0.99 × 3, 0.93, 0.33 and minority 0.16, 0.09, 0.05, 0.04 × 2.", "The electrons with a U may settle in several states, and this is the lowest that a search found in this cell.", "The band gap is indirect, from a point near k = (1, 0.3, 0.02) to a point near k = (0, 0.5, 0). At their nearest, the two edges' k-points lie 0.18 Å⁻¹ apart. Both edges of the gap belong to the majority spin. The least direct gap within one spin lies at a point near k = (1, 0.38, 0). Here k is in the reciprocal axes of the conventional cell."]}, "run_times": {"relaxation_and_ground_state": ["The learned potential PET-OMat, first guess at the structure, which DFT may not use (14 atoms): 9 s on 4 vCPUs (AMD EPYC).", "r²SCAN+U+rVV10 single point, 9 runs (14 atoms, spin-polarised): from 18 s (3×3×3 k-mesh, light settings) to 37 s (32 k-points, light settings) on 4 vCPUs (Intel Xeon), summing to 4.3 min.", "r²SCAN+U+rVV10 single point, 7 runs (spin-polarised, light settings): from 12 s (28 atoms, 12 k-points) to 50 s (56 atoms, 8 k-points) on 16 vCPUs (Intel Xeon), summing to 2.4 min.", "r²SCAN+U+rVV10 search for the lowest filling of the orbitals, 2 runs (14 atoms, 6 k-points, spin-polarised, light settings): 40 to 42 s each on 4 vCPUs (Intel Xeon).", "r²SCAN+U+rVV10 relaxation, 4 runs (spin-polarised): from 13 s (14 atoms, 36 k-points, 6 steps) to 35 s (28 atoms, 60 k-points, 2 steps) on 16 vCPUs, summing to 1.7 min.", "r²SCAN+U+rVV10 single point with band energies, 4 runs (14 atoms, 120 k-points, spin-polarised): from 17 s (bands at 15 k-points) to 25 s (bands at 56 k-points) on 16 vCPUs (Intel Xeon), summing to 84 s.", "Together these used 1.9 vCPU-hours."]}}